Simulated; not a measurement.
{"formula": "NbWMo4", "space_group": "Cmmm", "property": "optical response and colour of a metal", "method": {"name": "r²SCAN", "program": "dft", "known_error": "In our tests on 21 metals, its reflectance near 633 nm missed the measured one by 4 percentage points in the median, but by 19 to 28 in copper, TiN and AuAl₂, and in an earlier test by 38 in VN."}, "notes": ["The spectrum is that of independent particles, without local fields or spin–orbit coupling. The free electrons' damping isn't calculated, but taken as 0.1 eV. The transitions between bands are smeared by 0.1 eV, and their lifetimes, which would smooth peaks and dips, are left out.", "A reflectance is a flat surface's at normal incidence, and the colour is that of its mirror reflection in daylight. They and ε are means over polarisations. The film is free-standing and has that mean ε, and the sunlight is AM1.5G. The sphere is far smaller than the wavelength, and a value for a range is a mean over photon energy.", "The lowest plasmon is taken as the first energy at which ε₁ rises through zero with an ε₂ under 2, or under 5 if that zero is sharp. The strongest peak of energy loss can lie far higher. Over 8 eV ε₁ often grazes zero, so the plasmon can be many eV wide, and another zero could have counted. Its energy hasn't been tested against measurement."], "caution": "The crystal's structure or ground state is in some doubt; see the notes after the results.", "structure": {"cell": {"a": 4.489, "b": 9.53, "c": 4.492}, "sites": [["Nb", "2a", 0, 0, 0], ["W", "2c", 0.5, 0, 0.5], ["Mo", "4i", 0, 0.3315, 0], ["Mo", "4j", 0, 0.1683, 0.5]], "relaxed_in": "r²SCAN", "starting_structure": "a guess, made by putting other elements into another crystal's structure, and relaxing or resizing it with learned potentials"}, "values": {"unscreened_plasma_energy_of_free_electrons_eV": 7.29, "least_unscreened_plasma_energy_over_polarisations_eV": 7.23, "polarisation_of_plasmon_and_onset": "none, as they are those of the mean ε", "lowest_plasmon_eV": 10.95, "interband_onset_eV": null, "reflectance_percent": {"450 nm": 60, "550 nm": 56, "633 nm": 60, "650 nm": 60}, "permittivity_at_633_nm": {"ε1": -1.4, "ε2": 28}, "interband_ε2": {"0.5 eV": 39, "0.75 eV": 22, "1 eV": 26, "1.25 eV": 31, "1.5 eV": 32, "2 eV": 26, "3 eV": 23, "5 eV": 22}, "plasmonic_quality_−ε1/ε2_at_633_nm": 0.05, "colour_CIELAB": {"L*": 80, "a*": 3, "b*": -2, "C*": 3}, "sunlight_absorbed_by_an_opaque_piece_percent": 34, "daylight_through_a_10_nm_film_percent": 16, "width_of_hyperbolic_range_eV": 0.0, "absorption_of_a_small_sphere_in_water_um2_per_um3": {"400 to 700 nm": 9.6, "700 to 1350 nm": 4.1}, "mean_interband_ε2_from_800_to_2500_nm": 28}, "ground_state": {"method": "r²SCAN", "program": "dft", "energy_above_hull_meV_per_atom": 0, "magnetic_order": "none"}, "notes_on_the_results": {"notes": ["The free electrons' plasma energy is 7.29 eV (7.4 along a, 7.2 along b and 7.2 along c). The mean ε₁ first rises through zero at 2.06 eV, but with an ε₂ of 26 that is too damped to count as a plasmon. The lowest zero that is sharp, or has little loss, is the plasmon at 10.95 eV.", "Up to 8 eV, the mean ε₂ of the transitions between bands has local peaks of 32 at 1.4 eV and 26 at 4.6 eV. It is already over 1 at 0.3 eV, the lowest energy that is looked at, so no onset is given. A clear window, in which it stays under 1 just above the plasmon, is looked for only where the plasmon lies under 5 eV.", "The absorption of a small sphere of it in water has no strong, clear peak between 0.5 and 5 eV, but rises to 21 μm² per μm³ by 5 eV. The sphere's plasmon needs ε₁ near −3.5 and a small ε₂.", "From 3.34 eV to 3.58 eV, ε₁ is negative for one polarisation and positive for another, and that is the widest of several such stretches. But to count as hyperbolic it has to be larger in size than ε₂ in both, and no such range is 0.05 eV wide. Within that stretch it comes nearest at 3.43 eV, where ε is −0.61 + 20i along a, 0.63 + 20i along b and −0.50 + 20i along c.", "The remaining notes are on the crystal's structure and ground state.", "Learned potentials relaxed some other structures of this formula and put them higher, and DFT didn't calculate them, so one may still be lower."]}, "run_times": {"this_property": ["r²SCAN single point with independent-particle optics (6 atoms, 640 k-points, 320-point k-mesh for the optics, 104 bands, k·p interpolation between the k-points): 95 s on 4 vCPUs (AMD EPYC)."]}}